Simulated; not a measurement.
{"formula": "Cs2MgSnS4", "space_group": "I-4", "property": "effective masses", "method": {"name": "r²SCAN+rVV10 without spin–orbit coupling or phonons, as the bare bands' conductivity masses, averaged over each edge's carriers at 300 K", "program": "The DFT code and BoltzTraP2 26.3.1", "known_error": "In our tests against HSE06 with spin–orbit coupling, r²SCAN's mean masses were 8% off for the electrons of 12 semiconductors and 13% off for the holes of nine, which were mostly too light."}, "notes": ["A carrier's mass is the harmonic mean over directions.", "The distance to the next band is the least at one k-point, among the states within 0.1 eV of the edge.", "Coordinates of k are in the reciprocal axes of the conventional cell.", "The remaining notes are on the crystal's structure and ground state.", "The gap in r²SCAN+rVV10 is typically 20 to 30% too narrow, by our tests."], "values": {"electron_mass_mₑ": 0.57, "electron_masses_by_direction_mₑ": {"in the ab plane": 0.53, "along c": 0.65}, "electron_density_of_states_mass_mₑ": 0.53, "effective_density_of_conduction_states_at_300_K_per_cm3": 9.6e+18, "conduction_bottom_at": "Γ", "distance_to_the_next_conduction_band_eV": 1.21, "hole_mass_mₑ": 3.0, "hole_masses_by_direction_mₑ": {"in the ab plane": 3.0, "along c": 3.0}, "hole_density_of_states_mass_mₑ": 5.2, "effective_density_of_valence_states_at_300_K_per_cm3": 3e+20, "valence_top_at": "near k = (0.17, 0.11, 0.06)", "distance_to_the_next_valence_band_eV": 0.0}, "structure": {"cell": {"a": 7.541, "c": 8.73}, "sites": [["Cs", "2a", 0, 0, 0], ["Cs", "2c", 0, 0.5, 0.25], ["Mg", "2b", 0, 0, 0.5], ["Sn", "2d", 0, 0.5, 0.75], ["S", "8g", 0.1397, 0.2614, 0.613]], "relaxed_in": "r²SCAN+rVV10", "starting_structure": "a calculated one from the Alexandria database"}, "ground_state": {"method": "r²SCAN+rVV10", "program": "dft", "energy_above_hull_meV_per_atom": 36, "magnetic_order": "none"}, "run_times": {"this_property": ["r²SCAN+rVV10 single point with band energies, 3 runs (8 atoms, 45 k-points): from 4 s (bands at 8 k-points) to 9 s (bands at 36 k-points) on 4 vCPUs, summing to 19 s.", "r²SCAN+rVV10 single point with band energies, 4 runs (8 atoms, 45 k-points): from 12 s (bands at 214 k-points) to 29 s (bands at 320 k-points) on 16 vCPUs (Intel Xeon), summing to 84 s.", "BoltzTraP2, band interpolation and Boltzmann transport (8 atoms, 6 bands, 466 irreducible k-points): 14 s on 4 vCPUs (AMD EPYC).", "Together these used 25 vCPU-minutes."]}}